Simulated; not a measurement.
{"formula": "MgB2", "space_group": "P6/mmm", "property": "relaxed structure and ground state", "method": {"name": "SCAN", "program": "VASP 6.6.1", "in_general": "The crystal is relaxed with density functional theory in VASP, a plane-wave PAW code, using SCAN, a meta-GGA functional, with spin. DFT starts from a learned potential's guess (PET-MAD or PET-OMat) where that lies near the starting structure, and from the starting structure too where the guess goes far. A few collinear magnetic orders are tried wherever a moment survives, and the relaxation keeps the starting symmetry unless such an order lowers it. All this is at 0 K, for perfectly ordered crystals, without zero-point energy, spin–orbit coupling, a Hubbard U or long-range dispersion forces. VASP gives the energies, forces and stresses, and our own optimiser moves the atoms and the cell, with the stress corrected for the finite cutoff."}, "values": {"volume_Å3_per_atom": 9.45, "density_g_per_cm3": 2.69, "formation_energy_eV_per_atom": -0.171, "band_gap_eV": 0.0, "magnetic_order": "none"}, "structure": {"cell": {"a": 3.062, "c": 3.491}, "sites": [["Mg", "1a", 0, 0, 0], ["B", "2d", "1/3", "2/3", 0.5]], "relaxed_in": "SCAN", "starting_structure": "a measured one from the Crystallography Open Database", "before_relaxation": {"space_group": "P6/mmm", "cell": {"a": 3.085, "c": 3.523}, "sites": [["Mg", "1a", 0, 0, 0], ["B", "2d", "1/3", "2/3", 0.5]]}}, "measured": ["Measured at an unlisted temperature: a = 3.085 Å and c = 3.523 Å (J. Appl. Chem. USSR, engl. trans. 44, 970, 1971; COD 1000026). The relaxed volume is 2.4% smaller."], "notes_on_the_results": {"notes": ["Relaxed MgB₂: space group P6/mmm, 3 atoms in the primitive cell, 9.45 Å³ per atom, 2.69 g/cm³", "Neighbours: Mg has 12 B at 2.48 Å and 6 Mg at 3.06 Å. B has 3 B at 1.77 Å and 6 Mg at 2.48 Å.", "Formation energy: −0.171 eV per atom, from hcp Mg (space group P6_3/mmc) and α-rhombohedral B (space group R-3m).", "Magnetism: no moments survive from a start with parallel spins.", "Band gap (SCAN): none, so it is a metal. The density of states at the Fermi level, averaged over about 0.1 eV, is 0.22 per eV per atom."]}, "run_times": {"this_calculation": ["VASP, SCAN single point (3 atoms, 6×6×6 k-mesh, spin-polarised, light settings): 16 s on 4 vCPUs (Intel Xeon).", "The learned potential PET-OMat, finite-difference Hessian to precondition DFT's relaxation, 2 runs (3 atoms): 9 to 11 s each on 4 vCPUs.", "VASP, SCAN relaxation, 2 runs (3 atoms): 33 s (900 k-points, 3 steps) and 69 s (4,335 k-points, 4 steps) on 4 vCPUs (Intel Xeon).", "VASP, SCAN single point with band energies (3 atoms, 1,859 k-points, bands at 288 k-points): 37 s on 4 vCPUs (Intel Xeon).", "Together these used 12 vCPU-minutes."]}}